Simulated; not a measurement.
{"formula": "Co2AlB2", "space_group": "Cmmm", "property": "magnetocrystalline anisotropy and orbital moments", "method": {"name": "r²SCAN with spin–orbit coupling, in the projected form, by second variation, summed by tetrahedra", "program": "dft", "known_error": "On 20 ferromagnetic metals in our tests, given their measured structures and orders, it had the measured easy direction for 16 and the anisotropy constant within a factor of two for 10, but another order can reverse its sign. r²SCAN has no unique form for spins that can tilt. On 60 random magnets with small cells, in the DFT code but with smearing, older PAW data and coarser k-meshes, the spin–orbit part in its multicollinear form, which we trust less, differed from the projected form's by a median of 21%, and had the other sign for 6. In the projected form, second variation came within 10% of self-consistent runs for 56 of the 58 of those that had both."}, "notes": ["The anisotropy is for 0 K, and includes the dipolar energy. We haven't tested the orbital moments against measurements.", "The remaining notes are on the crystal's structure and ground state.", "r²SCAN puts the magnetic metals Cr, Fe and Co too low in energy beside many of their compounds, so one that has been made can seem unstable, most of all where that element is among its competing phases.", "r²SCAN can give a metal moments that are too large, or that the real one lacks, and can choose the wrong order."], "structure": {"cell": {"a": 2.952, "b": 11.223, "c": 2.669}, "sites": [["Co", "4i", 0, 0.1459, 0], ["Al", "2c", 0.5, 0, 0.5], ["B", "4j", 0, 0.2932, 0.5]], "relaxed_in": "r²SCAN", "starting_structure": "a calculated one from the Open Quantum Materials Database"}, "values": {"anisotropy_constant_MJ_per_m3": 0.12, "anisotropy_energy_meV_per_magnetic_atom": 0.016, "easy_axis": "c", "hard_axis": "[1 0.05 0]", "direction_is_clear_of_the_k_point_error": true, "orbital_moments_μB": {"spins along c": {"Co": 0.013}, "spins along [2 −3 0]": {"Co": 0.009}}}, "ground_state": {"method": "r²SCAN", "program": "dft", "energy_above_hull_meV_per_atom": 69, "magnetic_order": "antiferromagnetic"}, "notes_on_the_results": {"notes": ["In the calculated order, spins are parallel out to 2.67 Å, and opposed in half of the Co–Co pairs at 2.76 Å and in all at 2.95 Å. The real crystal's pattern can be another.", "Spin–orbit coupling is added to the collinear state by second variation. In r²SCAN the spin moments within atomic spheres are Co ±0.56 μB.", "The easiest direction is c. Spins along [2 −3 0] cost 0.0162 meV per magnetic atom more, and along [1 0.05 0], the hardest, 0.1237. The barrier between the first two is K = 0.118 MJ/m³, to within about 0.016 from the k-points and how they are summed. The order has less symmetry than the crystal, and this is for the domain whose spins are reversed by the shortest step along [1 −1 0] and kept by that along [110].", "In meV per magnetic atom, the energy along [2 −3 0] less that along c is made of +0.0149 from spin–orbit coupling in second variation with smearing, −0.0006 from removing the smearing and +0.0019 from the dipolar fields between the atoms (without a sample's shape). Half the change in each element's spin–orbit energy is Co +0.0134, Al +0.0002, B +0.0001. That splits what two elements cause together equally between them, and would add up to the first part if second order were exact.", "Orbital moments are means over a site's atoms, projected on orthogonalised (Löwdin) atomic orbitals, in second variation, and positive where parallel to the atom's spin.", "The dipolar part is summed over the spin density of the run without spin–orbit coupling. It leaves out each atom's field on itself, taking an atom to be all the points that lie nearest to it. With touching spheres as the atoms, it would be +0.0022 meV per magnetic atom, in place of +0.0019.", "In its projected form, r²SCAN sees the spin density only along the direction that is being tested, so a tilt of the spins away from that direction has no exchange field.", "The finest k-mesh has 4,320 points. The directions' energies are summed on it by tetrahedra, which have no smearing but converge more slowly with the k-mesh. The density, the spin and orbital moments and the elements' shares have a Gaussian smearing of 0.1 eV. The PAW data and the cutoff, of 561 eV, are the defaults of the DFT code."]}, "run_times": {"this_property": ["r²SCAN single point (10 atoms, 540 k-points, spin-polarised): 98 s on 4 vCPUs (Intel Xeon).", "NumPy and SciPy, dipolar sum over the spin density: 13 s on 4 vCPUs (Intel Xeon).", "r²SCAN single point with force-theorem magnetic anisotropy, continued from the converged state (10 atoms, 540 k-points, 4,320-point k-mesh for the non-self-consistent bands, spin-polarised): 15 min on 4 vCPUs (Intel Xeon).", "Together these used 68 vCPU-minutes."]}}